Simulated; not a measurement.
{"formula": "ScAsO3", "space_group": "C2/c", "property": "Bader charges", "method": {"name": "r²SCAN, with Bader's analysis of the density", "program": "our DFT code", "known_error": "In our tests on over 100 crystals, our DFT code's and VASP's mean charges of an element differed by 0.01 e in the median, and by about 0.3 e at most, in perchlorates, where our DFT code's match a calculation with all the electrons."}, "notes": ["A Bader charge is not an oxidation state: in a salt it's usually smaller, and in an alloy it also counts how the atoms share the space.", "Our own script averages the atoms' charges, and gives any maximum of the density on a bond between two like atoms of a non-metal or metalloid to those atoms.", "The remaining notes are on the crystal's structure and ground state.", "The gap in r²SCAN is typically 20 to 30% too narrow, by our tests."], "caution": "The crystal's structure or ground state is in some doubt; see the notes after the results.", "structure": {"cell": {"a": 9.754, "b": 5.909, "c": 9.91, "beta": 106.75}, "sites": [["Sc", "4c", 0.25, 0.25, 0], ["Sc", "4e", 0, 0.2393, 0.25], ["As", "8f", 0.1546, 0.3842, 0.656], ["O", "8f", 0.089, 0.334, 0.0922], ["O", "8f", 0.1563, 0.4682, 0.8297], ["O", "8f", 0.1682, 0.0322, 0.3554]], "relaxed_in": "r²SCAN", "starting_structure": "a guess, made by putting other elements into another crystal's structure, and relaxing or resizing it with learned potentials"}, "values": {"mean_charges_e": {"Sc": 2.15, "As": 1.76, "O": -1.3}, "mean_basin_volumes_Å3": {"Sc": 8.8, "As": 15.9, "O": 14.5}}, "ground_state": {"method": "r²SCAN", "program": "our DFT code", "energy_above_hull_meV_per_atom": 34, "magnetic_order": "none"}, "notes_on_the_results": {"notes": ["The remaining notes are on the crystal's structure and ground state.", "Another structure of this formula, one from Alexandria in space group R3m, lies 5 meV per atom below the crystal."]}, "run_times": {"this_property": ["Our DFT code, r²SCAN single point with Bader charges (20 atoms, 192 k-points): 12 s on 16 vCPUs (AMD EPYC)."]}}